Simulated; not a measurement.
{"material": "amorphous Al₀.₆Si₀.₄O₁.₇ on InGaP₂", "family": "amorphous insulators on silicon, germanium and other cubic channels", "design": {"channel": "InGaP2", "host": "Al", "guest": "Si", "share": 0.4, "nitrogen": 0}, "what": "one cell of amorphous Al₀.₆Si₀.₄O₁.₇", "formula": "Al26O73Si17", "method": "Quenched from the melt with the learned potential PET-MAD, which also gave the vibrations, and relaxed with its cell in r²SCAN (our DFT code). The gap with vibrations is from one snapshot, so its difference from the gap at rest is noisy. A gap is at Γ. It passes over one filled level for every 20 anions, and up to as many empty ones that are spread over fewer than ten atoms. The optical permittivity is from r²SCAN in VASP.", "check_against_measurements": {"summary": "This method failed its check, against internal photoemission from one group on 12 channels and photoemission from seven groups on silicon. Between channels, a change in the insulator's conduction edge over the channel's valence edge was 0.68 eV off (root mean square), where 0.5 was allowed and predicting no change gives 0.70. A change of insulator was 0.69 eV off for electrons, against 0.64, and 0.87 for holes, against 0.92. Without silica, both were about twice as far off as predicting no change. Against internal photoemission, the conduction edges of insulators other than silica lay 0.5 eV too low on silicon, on average, and 0.5 eV too high on germanium. Barriers for holes were 0.7 eV too high on average, and Al₂O₃'s and HfO₂'s on silicon 0.9 to 2.3 eV too high. Nine of the alloy channels weren't compared, SiGe among them. The channel's gap, which the barrier for electrons subtracts, is unchecked, as are the density, the permittivity and the bonds.", "properties": {}}, "caveats": ["By our own rule, a cell is partly crystallised if its cations' strongest Bragg peak is over half a perfect crystal's. Glassy ones have 0.15 to 0.4 of it, and some lie between.", "The hybrid's gaps of these glasses can miss those of real films by about 2 eV either way. Silica's is 9.9 eV against a measured 8.9 (Afanas'ev and Stesmans, 2000)."], "quench_ps": 14.1, "partly_crystallised": false, "density_g_cm3": 2.431, "optical_permittivity_zz": 2.325, "gap_ev": {"r2scan": 4.564, "hse06": 5.659, "dielectric_dependent_pbe0": 8.269, "dielectric_dependent_pbe0_with_vibrations": 7.881}, "cations": {"Al": {"anions_around": 4.154, "median_bond_angstrom": 1.777}, "Si": {"anions_around": 4.0, "median_bond_angstrom": 1.615}}, "largest_force_left_ev_angstrom": 0.048, "structure_from_learned_potential": {"lattice_angstrom": [[11.684, 0.0, 0.0], [0.0, 11.684, 0.0], [0.0, 0.0, 11.684]], "sites_fractional": [["O", 0.4126, 0.7819, 0.0888], ["O", 0.0151, 0.1085, 0.7729], ["O", 0.0263, 0.9696, 0.0886], ["O", 0.5939, 0.3012, 0.0518], ["Al", 0.2733, 0.2811, 0.6086], ["O", 0.804, 0.1305, 0.7197], ["O", 0.2283, 0.0712, 0.9352], ["Al", 0.047, 0.4204, 0.1815], ["Si", 0.1022, 0.0696, 0.6728], ["Al", 0.6837, 0.9328, 0.4844], ["O", 0.378, 0.2425, 0.1133], ["Al", 0.1028, 0.0235, 0.4354], ["Al", 0.1461, 0.7756, 0.3584], ["O", 0.425, 0.0337, 0.7415], ["Al", 0.8627, 0.7908, 0.6089], ["O", 0.8522, 0.2577, 0.4171], ["Al", 0.8929, 0.0387, 0.0325], ["Si", 0.9296, 0.6504, 0.2743], ["Al", 0.1452, 0.8343, 0.8006], ["Al", 0.6941, 0.5408, 0.6185], ["O", 0.4359, 0.8271, 0.66], ["O", 0.0704, 0.9146, 0.3308], ["O", 0.8158, 0.8529, 0.7464], ["O", 0.8052, 0.6281, 0.3307], ["Al", 0.7474, 0.9997, 0.7539], ["Si", 0.1247, 0.7019, 0.5971], ["O", 0.5612, 0.2274, 0.6793], ["O", 0.6274, 0.7969, 0.4187], ["O", 0.8219, 0.9448, 0.1485], ["O", 0.3911, 0.1989, 0.5304], ["O", 0.2805, 0.363, 0.9448], ["Al", 0.2935, 0.9976, 0.8284], ["O", 0.9877, 0.156, 0.0094], ["Si", 0.5419, 0.4637, 0.4121], ["Si", 0.4845, 0.9496, 0.6357], ["O", 0.5042, 0.3857, 0.5225], ["Si", 0.381, 0.3577, 0.8539], ["Si", 0.8815, 0.8412, 0.8747], ["O", 0.0668, 0.3608, 0.0361], ["O", 0.1785, 0.9652, 0.7315], ["O", 0.8201, 0.8938, 0.5108], ["O", 0.2498, 0.0211, 0.4572], ["O", 0.6164, 0.1944, 0.465], ["O", 0.2026, 0.7237, 0.7156], ["O", 0.9826, 0.3031, 0.2421], ["Al", 0.7584, 0.0625, 0.2299], ["Si", 0.129, 0.4762, 0.4845], ["O", 0.9564, 0.2779, 0.6348], ["O", 0.9186, 0.2937, 0.8524], ["O", 0.4182, 0.632, 0.7959], ["O", 0.7502, 0.1105, 0.059], ["O", 0.2933, 0.8481, 0.8591], ["Si", 0.3501, 0.8491, 0.192], ["Al", 0.7785, 0.804, 0.1018], ["O", 0.7712, 0.6717, 0.5766], ["O", 0.6293, 0.5584, 0.748], ["Si", 0.9577, 0.2052, 0.3318], ["O", 0.8317, 0.7575, 0.9698], ["O", 0.462, 0.8748, 0.2796], ["O", 0.906, 0.7693, 0.1945], ["O", 0.5188, 0.0839, 0.0498], ["Al", 0.7249, 0.2614, 0.1018], ["Al", 0.8956, 0.3615, 0.531], ["O", 0.9783, 0.5485, 0.1959], ["Al", 0.6402, 0.0198, 0.9908], ["O", 0.038, 0.0117, 0.5678], ["O", 0.2193, 0.3735, 0.5087], ["O", 0.6303, 0.0506, 0.8441], ["O", 0.7684, 0.4245, 0.5702], ["O", 0.4507, 0.2274, 0.8942], ["O", 0.2109, 0.4126, 0.1909], ["O", 0.9017, 0.0838, 0.2757], ["O", 0.7097, 0.2049, 0.2427], ["O", 0.1238, 0.5648, 0.5911], ["Al", 0.5494, 0.7577, 0.0442], ["Al", 0.2899, 0.4773, 0.3015], ["Al", 0.5246, 0.1434, 0.7897], ["Si", 0.4887, 0.2178, 0.0349], ["O", 0.6288, 0.9608, 0.6324], ["O", 0.3921, 0.1268, 0.3188], ["Al", 0.9676, 0.9164, 0.2199], ["Si", 0.5946, 0.8505, 0.2924], ["O", 0.4848, 0.4437, 0.8787], ["Al", 0.2275, 0.3125, 0.0735], ["O", 0.003, 0.7548, 0.6338], ["Al", 0.1253, 0.0769, 0.0406], ["O", 0.1906, 0.7709, 0.4996], ["O", 0.1855, 0.1748, 0.1382], ["O", 0.1878, 0.5443, 0.3776], ["Al", 0.7137, 0.6686, 0.4359], ["Si", 0.3689, 0.0817, 0.4451], ["O", 0.0169, 0.829, 0.8666], ["Al", 0.3201, 0.117, 0.1895], ["O", 0.1958, 0.1664, 0.6528], ["O", 0.0017, 0.4342, 0.4574], ["O", 0.2994, 0.9734, 0.1563], ["O", 0.6037, 0.5722, 0.4799], ["O", 0.0212, 0.695, 0.3643], ["O", 0.841, 0.9742, 0.9066], ["O", 0.4312, 0.4915, 0.3337], ["Si", 0.9183, 0.2053, 0.7426], ["O", 0.6434, 0.8744, 0.0147], ["O", 0.8438, 0.332, 0.0565], ["O", 0.6468, 0.7687, 0.1899], ["Al", 0.7048, 0.2754, 0.3759], ["Si", 0.5314, 0.5718, 0.8446], ["Al", 0.3503, 0.75, 0.7542], ["O", 0.2554, 0.7733, 0.2564], ["O", 0.0702, 0.1614, 0.3922], ["O", 0.6392, 0.4018, 0.3387], ["Si", 0.5264, 0.2525, 0.5507], ["O", 0.5746, 0.6427, 0.957], ["O", 0.4655, 0.996, 0.5054], ["O", 0.3449, 0.3386, 0.7248], ["O", 0.6678, 0.9731, 0.3223], ["Si", 0.9544, 0.2924, 0.9854]]}, "structure_after_r2scan": {"lattice_angstrom": [[11.45, -0.051, 0.032], [-0.051, 11.862, -0.203], [0.032, -0.203, 11.809]], "sites_fractional": [["O", 0.4053, 0.7867, 0.0837], ["O", 0.0139, 0.1085, 0.7701], ["O", 0.03, 0.9672, 0.0868], ["O", 0.5963, 0.2981, 0.0553], ["Al", 0.2715, 0.2804, 0.6128], ["O", 0.7998, 0.1296, 0.7224], ["O", 0.2319, 0.0759, 0.9349], ["Al", 0.0478, 0.4194, 0.1837], ["Si", 0.1014, 0.0681, 0.6696], ["Al", 0.6845, 0.9304, 0.4811], ["O", 0.3788, 0.2418, 0.1161], ["Al", 0.0989, 0.0275, 0.4318], ["Al", 0.1426, 0.782, 0.3567], ["O", 0.425, 0.0374, 0.737], ["Al", 0.8651, 0.7935, 0.6055], ["O", 0.8516, 0.2568, 0.4205], ["Al", 0.8941, 0.0353, 0.0366], ["Si", 0.926, 0.65, 0.2667], ["Al", 0.1468, 0.8374, 0.792], ["Al", 0.6965, 0.5464, 0.6189], ["O", 0.4402, 0.8302, 0.6555], ["O", 0.064, 0.9156, 0.3294], ["O", 0.8156, 0.8565, 0.7427], ["O", 0.799, 0.6327, 0.3251], ["Al", 0.7461, 0.999, 0.7516], ["Si", 0.1301, 0.7042, 0.5917], ["O", 0.5617, 0.2291, 0.6818], ["O", 0.6233, 0.7955, 0.4144], ["O", 0.8242, 0.941, 0.1495], ["O", 0.3903, 0.199, 0.5321], ["O", 0.2864, 0.3625, 0.953], ["Al", 0.2941, 0.0018, 0.8256], ["O", 0.9897, 0.1502, 0.0102], ["Si", 0.5432, 0.4592, 0.4193], ["Si", 0.484, 0.9528, 0.6316], ["O", 0.5058, 0.3843, 0.5281], ["Si", 0.3837, 0.3582, 0.8573], ["Si", 0.8804, 0.8441, 0.8706], ["O", 0.0691, 0.3537, 0.0407], ["O", 0.1781, 0.9677, 0.728], ["O", 0.8214, 0.8891, 0.5075], ["O", 0.2491, 0.0209, 0.4495], ["O", 0.6168, 0.1934, 0.4685], ["O", 0.2102, 0.7294, 0.7072], ["O", 0.9872, 0.3076, 0.2508], ["Al", 0.7578, 0.0597, 0.2309], ["Si", 0.1284, 0.4724, 0.491], ["O", 0.9516, 0.2781, 0.6421], ["O", 0.9179, 0.2879, 0.8599], ["O", 0.4222, 0.6412, 0.7994], ["O", 0.7488, 0.104, 0.0647], ["O", 0.2961, 0.8561, 0.853], ["Si", 0.3454, 0.8542, 0.189], ["Al", 0.7764, 0.8032, 0.0953], ["O", 0.773, 0.6741, 0.5736], ["O", 0.6336, 0.5668, 0.749], ["Si", 0.9593, 0.2087, 0.3329], ["O", 0.8293, 0.7608, 0.9617], ["O", 0.4593, 0.8768, 0.277], ["O", 0.9057, 0.7632, 0.1845], ["O", 0.5143, 0.0843, 0.043], ["Al", 0.7238, 0.2537, 0.1103], ["Al", 0.8918, 0.3572, 0.539], ["O", 0.9739, 0.5442, 0.1922], ["Al", 0.6385, 0.0174, 0.9885], ["O", 0.0361, 0.0111, 0.5637], ["O", 0.2198, 0.3742, 0.5195], ["O", 0.6283, 0.0478, 0.8439], ["O", 0.7661, 0.426, 0.5767], ["O", 0.4555, 0.2313, 0.8941], ["O", 0.2129, 0.411, 0.1915], ["O", 0.9023, 0.0926, 0.2699], ["O", 0.702, 0.1982, 0.2467], ["O", 0.1248, 0.5695, 0.5905], ["Al", 0.5452, 0.7599, 0.0436], ["Al", 0.2896, 0.471, 0.305], ["Al", 0.5284, 0.145, 0.7889], ["Si", 0.4883, 0.2168, 0.0333], ["O", 0.631, 0.9635, 0.6285], ["O", 0.3967, 0.1282, 0.32], ["Al", 0.9713, 0.9065, 0.211], ["Si", 0.5931, 0.8484, 0.2902], ["O", 0.4864, 0.4495, 0.8745], ["Al", 0.2292, 0.3086, 0.0763], ["O", 0.0082, 0.7609, 0.631], ["Al", 0.1295, 0.0745, 0.0423], ["O", 0.1942, 0.768, 0.4923], ["O", 0.1853, 0.174, 0.1419], ["O", 0.1826, 0.5324, 0.3807], ["Al", 0.7107, 0.6697, 0.4358], ["Si", 0.3704, 0.0831, 0.4436], ["O", 0.0184, 0.833, 0.862], ["Al", 0.3221, 0.1191, 0.1922], ["O", 0.1953, 0.1641, 0.6492], ["O", 0.9985, 0.4301, 0.469], ["O", 0.297, 0.9773, 0.157], ["O", 0.6035, 0.5713, 0.4836], ["O", 0.0198, 0.6966, 0.3556], ["O", 0.8394, 0.974, 0.9088], ["O", 0.4314, 0.4853, 0.3417], ["Si", 0.9162, 0.2043, 0.7461], ["O", 0.6391, 0.8757, 0.0151], ["O", 0.8454, 0.3221, 0.0664], ["O", 0.6437, 0.7688, 0.1844], ["Al", 0.7032, 0.2711, 0.3781], ["Si", 0.5339, 0.5765, 0.8457], ["Al", 0.3575, 0.7555, 0.7521], ["O", 0.2487, 0.7798, 0.2512], ["O", 0.0709, 0.164, 0.3951], ["O", 0.642, 0.3972, 0.3455], ["Si", 0.5274, 0.2533, 0.5551], ["O", 0.5767, 0.643, 0.9614], ["O", 0.4656, 0.9977, 0.5039], ["O", 0.3416, 0.3362, 0.7312], ["O", 0.6701, 0.9686, 0.3235], ["Si", 0.9551, 0.2839, 0.9908]]}, "run_times": ["r²SCAN and HSE06 on the channel's crystal in our DFT code (8 atoms): 85 s on 16 vCPUs (Intel Xeon).", "melt, quench and vibrations of the glass with PET-MAD, 6 runs (116 atoms): 2,317 to 2,415 s each on 4 vCPUs (AMD EPYC).", "r²SCAN relaxation of the glass in our DFT code, 6 runs (116 atoms): 118 to 211 s each on 16 vCPUs (AMD EPYC, Intel Xeon).", "levels of the glass in our DFT code, once with HSE06 and twice with dielectric-dependent PBE0, 6 runs (116 atoms): 167 to 314 s each on 16 vCPUs (AMD EPYC, Intel Xeon).", "melt and quench of the insulator on the channel with PET-MAD, 10 runs (254 atoms): 779 to 1,832 s each on 16 vCPUs (AMD EPYC, Intel Xeon).", "r²SCAN relaxation of the stack in our DFT code, 10 runs (254 atoms): 167 to 515 s each on 16 vCPUs (AMD EPYC, Intel Xeon)."]}